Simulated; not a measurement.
{"formula": "Rb2MoCl2F4", "space_group": "C2/m", "property": "electric field gradients and quadrupole couplings", "method": {"name": "r²SCAN+U (U = 2.7 eV on Mo)", "program": "dft", "known_error": "In our tests on 74 crystals, none a known magnet or with a U, 83 quadrupole couplings lay typically 10% from the measured ones, but small ones can be far off, and in four salts with nearly degenerate d orbitals Fe's Mössbauer splittings were mostly 1.6 to 3 times too large."}, "notes": ["The gradients are for atoms at rest. Vzz is the tensor's principal value of largest size. A coupling is the size of eQVzz/h, for the isotope's tabulated quadrupole moment Q (Stone, IAEA, INDC(NDS)-0833, 2021).", "The gradients are those of the magnetic state, whose order, uneven filling of the orbitals or slight distortion can give a site a gradient or an asymmetry that the structure's symmetry forbids. Where it makes a site's atoms differ, the largest is given. An NQR line leaves out the hyperfine field of that order, which would split it.", "The remaining notes are on the crystal's structure and ground state.", "The gap in r²SCAN+U may be too narrow, but a U on Mo or W can also open a gap in a crystal that is really a metal.", "r²SCAN+U can choose the wrong magnetic order, or give one to a crystal that really has none."], "caution": "Some of these results are doubtful; see the notes after them.", "values": {"sites": {"Rb": {"Vzz_1e21_V_per_m2": -3.01, "asymmetry": 0.94, "isotope": "87Rb", "quadrupole_coupling_size_MHz": 9.71, "highest_NQR_line_MHz": 5.52}, "Mo": {"Vzz_1e21_V_per_m2": -5.78, "asymmetry": 0.86, "isotope": "95Mo", "quadrupole_coupling_size_MHz": 3.08, "highest_NQR_line_MHz": 0.832}, "Cl": {"Vzz_1e21_V_per_m2": 12.0, "asymmetry": 0.04, "Vzz_axis": "towards a neighbouring Mo", "isotope": "35Cl", "quadrupole_coupling_size_MHz": 23.8, "highest_NQR_line_MHz": 11.9}, "F": {"Vzz_1e21_V_per_m2": 7.55, "asymmetry": 0.71}}}, "structure": {"cell": {"a": 12.188, "b": 6.234, "c": 5.16, "beta": 93.24}, "sites": [["Rb", "4i", 0.3597, 0, 0.3432], ["Mo", "2a", 0, 0, 0], ["Cl", "4i", 0.1828, 0, 0.8226], ["F", "8j", 0.0487, 0.2255, 0.2389]], "relaxed_in": "r²SCAN+U (U = 2.7 eV on Mo)", "starting_structure": "a calculated one, made by putting other elements into a structure from the Materials Project or the Crystallography Open Database and relaxing it with the learned potential PET-OMat"}, "ground_state": {"method": "r²SCAN+U", "program": "dft", "energy_above_hull_meV_per_atom": 0, "magnetic_order": "antiferromagnetic", "kind_of_order_is_decided_in_this_method": false}, "notes_on_the_results": {"notes": ["By Löwdin's projections, Cl's p orbital along the axis of Vzz holds 1.73 electrons, and the two across it 1.94 each on average. These counts move charge from anions to cations, so they compare only between sites with like neighbours, and to about 0.03 electron. In our tests such counts followed large changes of a gradient, but not always those of about 10%.", "Where the asymmetry is near 1, Vzz's sign and axis say little.", "The remaining notes are on the crystal's structure and ground state.", "The magnetic order is undecided, since the lowest states are too close to rank with confidence.", "The gap depends on the order: in r²SCAN+U and on the same k-points, another state, with a net moment of 2.0 μB per formula unit, has a gap that is 0.12 eV narrower.", "The electrons with a U may settle in several states, and this is the lowest that a search found in this cell."]}, "run_times": {"this_property": ["r²SCAN+U single point with electric field gradients (18 atoms, 96 k-points, spin-polarised): 17 s on 16 vCPUs (AMD EPYC).", "r²SCAN+U single point (18 atoms, 96 k-points, spin-polarised): 29 s on 16 vCPUs (Intel Xeon).", "Together these used 12 vCPU-minutes."]}}